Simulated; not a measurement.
{"formula": "Mn2(SO3)(OH)2", "space_group": "Pnma", "property": "relaxed structure and formation energy", "method": {"name": "r²SCAN+U (U = 1.7 eV on Mn)", "program": "dft", "known_error": "On oxides and halides with a U in our tests, it missed measured formation enthalpies by 0.03 eV per atom and volumes by 1% on average. Its competing phases and elements may have used any of our builds. Put on one zero, their energies agreed within 0.13 meV per atom in nine of ten, but about one magnetic run in fifty ended in another state."}, "notes": ["The hull is built from a list of measured and predicted phases of these elements, in the same method. Most of those were relaxed by a learned potential and then loosely by DFT, which in a few left the potential's cell as it was.", "The energies of the metals with a U, and of O₂, F₂ and Cl₂, each have a shift that is fitted to measured formation enthalpies.", "The formation energy leaves out zero-point energy, which matters with so much hydrogen.", "A label such as O1 counts that element's sites, in the structure's order.", "The formation energy is relative to Mn's fitted energy, H₂ molecules, orthorhombic S₈ and O₂'s fitted energy.", "Our list of phases has no other structure of this formula, so none was compared.", "In our tests on oxides of divalent Mn or Ni, the gap in r²SCAN with a U was mostly too narrow, by up to 1.8 eV.", "r²SCAN+U can choose the wrong magnetic order, or give one to a crystal that really has none."], "values": {"formation_energy_eV_per_atom": -1.594, "energy_above_hull_meV_per_atom": 52, "band_gap_eV": 4.02, "gap_is_direct": false, "least_direct_gap_eV": 4.05, "density_g_per_cm3": 3.4, "volume_Å3_per_atom": 10.94, "magnetic_order": "antiferromagnetic", "kind_of_order_is_decided_in_this_method": true, "net_moment_μB_per_formula_unit": 0.0, "dimensions_of_bonding": 3, "is_polar": false, "nearest_neighbours_Å": {"H–O": 0.97, "S–O": 1.53, "Mn–O": 2.14}, "neighbours": {"Mn": "6 O at 2.14 to 2.35 Å [MnO₆ octahedron, angles 78 to 105°]", "H": "1 O at 0.97 Å, facing 1 S at 2.40 Å (O–H···S 142°)", "S": "3 O (2 at 1.53 and 1 at 1.55 Å)", "O1": "1 S at 1.55 Å and 2 Mn at 2.28 Å", "O2": "1 S at 1.53 Å and 2 Mn at 2.22 and 2.35 Å", "O3": "1 H at 0.97 Å and 3 Mn (1 at 2.14, 1 at 2.16 and 1 at 2.17 Å)"}, "shortest_distances_of_other_pairs_Å": {"Mn–Mn": 3.29}, "lowest_mixture_of_other_formulas": [{"formula": "Mn2(SO4)(OH)2", "space_group": "C2/c", "share_of_atoms": 0.825, "formation_energy_eV_per_atom": -1.705, "structure_is_from": "the Materials Project"}, {"formula": "Mn(OH)2", "space_group": "P-3m1", "share_of_atoms": 0.125, "formation_energy_eV_per_atom": -1.47, "structure_is_from": "the Materials Project"}, {"formula": "MnS", "space_group": "F-43m", "share_of_atoms": 0.05, "formation_energy_eV_per_atom": -1.114, "structure_is_from": "the Materials Project"}], "energy_above_that_mixture_meV_per_atom": 52}, "measured": ["Measured at 293 K: a = 7.358 Å, b = 10.343 Å and c = 5.761 Å (Dalton Transactions, 2013; COD 7022963). The relaxed volume is 0.2% smaller. In the measured cell, the relaxed fractional coordinates put every atom but H within 0.03 Å of its measured place, and every H within 0.26 Å. A measured place of H is often rough, above all where it was found with X-rays, which hardly see H and put it too near the atom that it is bonded to.", "Measured: volume 10.96 Å³/atom (293 K, diffraction)."], "structure": {"cell": {"a": 7.38, "b": 10.351, "c": 5.729}, "sites": [["Mn", "8d", 0.0972, 0.0583, 0.2362], ["H", "8d", 0.1741, 0.6484, 1.0164], ["S", "4c", 0.3389, 0.25, 0.8933], ["O", "4c", 0.1868, 0.25, 0.079], ["O", "8d", 0.044, 0.6319, 0.4485], ["O", "8d", 0.1609, 0.5652, 0.9418]], "relaxed_in": "r²SCAN+U (U = 1.7 eV on Mn)", "before_relaxation": {"source": "a measured one from the Crystallography Open Database", "space_group": "Pnma", "cell": {"a": 7.358, "b": 10.343, "c": 5.761}, "sites": [["Mn", "8d", 0.0973, 0.0571, 0.2366], ["H", "8d", 0.166, 0.634, 0.981], ["S", "4c", 0.3372, 0.25, 0.8971], ["O", "4c", 0.1852, 0.25, 0.0824], ["O", "8d", 0.0454, 0.632, 0.4512], ["O", "8d", 0.1613, 0.565, 0.9418]]}}, "notes_on_the_results": {"notes": ["DFT reaches this structure both by itself and after a learned potential has taken the relaxation's first steps. No distortion of lower symmetry was looked for, except any that an order of spins or orbitals brings, so the crystal may be unstable against one.", "Through its 6 O, Mn shares edges with 2 Mn, and corners with 5 Mn (Mn–O–Mn 118 to 126°) and 3 S. Through its 3 O, S shares corners with 6 Mn.", "The MnS in the mixture lies 29 meV per atom below its usual form, which is in space group Fm-3m (COD 9008675).", "The relaxed crystal is itself among the listed phases, one from the Materials Project, and the Materials Project or the COD lists a sample in its space group.", "Occupations of the d shells' natural orbitals, out of 1 for each spin, with U = 1.7 eV on Mn: Mn, majority 1.00 × 3, 0.99 × 2 and minority 0.10, 0.07, 0.03, 0.02, 0.01.", "The band gap is indirect, from the zone-boundary point k = (0, 0.5, 0.5) to a point near k = (0, 0.13, 0.33). At their nearest, the two edges' k-points lie 0.29 Å⁻¹ apart. The least direct gap lies at a point near k = (0, 0.21, 0.4). Here k is in the reciprocal axes of the conventional cell."]}, "run_times": {"relaxation_and_ground_state": ["The learned potential PET-OMat, first guess at the structure, which DFT may not use (40 atoms): 8 s on 4 vCPUs (Intel Xeon).", "r²SCAN+U single point, 39 runs (spin-polarised): from 9 s (40 atoms, 32 k-points, light settings) to 22 s (40 atoms, 90 k-points) on 16 vCPUs, summing to 9.8 min.", "r²SCAN+U relaxation, 2 runs (40 atoms, spin-polarised): 26 s (24 k-points, 7 steps) and 35 s (18 k-points, 10 steps) on 16 vCPUs (AMD EPYC).", "r²SCAN+U single point with band energies, 4 runs (40 atoms, 90 k-points, spin-polarised): from 28 s (bands at 20 k-points) to 73 s (bands at 76 k-points) on 16 vCPUs (AMD EPYC), summing to 2.8 min.", "Together these used 3.6 vCPU-hours."]}}